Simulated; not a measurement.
{"formula": "TlOsTaO6", "space_group": "Cm", "property": "relaxed structure and formation energy", "method": {"name": "r²SCAN", "program": "our DFT code", "known_error": "On oxides and halides in our tests, it missed measured formation enthalpies by 0.07 eV per atom and volumes by 1% on average. Its competing phases and elements may have used any of our builds. Put on one zero, their energies agreed within 0.13 meV per atom in nine of ten, but about one magnetic run in fifty ended in another state."}, "notes": ["The values with spin–orbit coupling rest on a further run, with no atom moved and the spins started along c. All the others leave it out. In our tests on six compounds, our DFT code and VASP differed by 0.01 eV per atom on average in the coupling's effect on the formation energy.", "The hull is built from a list of measured and predicted phases of these elements, in the same method. Most of those were relaxed by a learned potential and then loosely by DFT, which in a few left the potential's cell as it was.", "In our tests the cohesive energies of 22 transition metals missed by 0.4 eV per atom on average, and a compound carries its elements' errors in proportion.", "Without spin–orbit coupling, which lowers free atoms of Tl, Pb, Bi and Po, the cohesive energy is too high.", "A label such as Tl1 counts that element's sites, in the structure's order.", "The formation energy is relative to hcp Tl, hcp Os, bcc Ta and O₂ molecules.", "Our list of phases has no other structure of this formula, so none was compared.", "The magnetic orders were compared without spin–orbit coupling, which is strong on Os, and can change which is lowest.", "r²SCAN can choose the wrong magnetic order, or give one to a crystal that really has none."], "caution": "Some of these results are doubtful; see the notes after them.", "structure": {"cell": {"a": 12.718, "b": 7.338, "c": 12.578, "beta": 110.6}, "sites": [["Tl", "2a", 0, 0, 0], ["Tl", "2a", 0.1364, 0, 0.3979], ["Tl", "2a", 0.499, 0, 0.5064], ["Tl", "2a", 0.6356, 0, 0.9028], ["Os", "2a", 0.1213, 0, 0.7181], ["Os", "2a", 0.38, 0, 0.9613], ["Os", "2a", 0.6255, 0, 0.2149], ["Os", "2a", 0.8804, 0, 0.4615], ["Ta", "4b", 0.3657, 0.2475, 0.7056], ["Ta", "4b", 0.3724, 0.2558, 0.2106], ["O", "2a", 0.0341, 0, 0.5606], ["O", "2a", 0.2283, 0, 0.8645], ["O", "2a", 0.3575, 0, 0.2424], ["O", "2a", 0.4145, 0, 0.685], ["O", "2a", 0.538, 0, 0.0548], ["O", "2a", 0.7334, 0, 0.3638], ["O", "2a", 0.857, 0, 0.7511], ["O", "2a", 0.9166, 0, 0.1765], ["O", "4b", 0.0416, 0.1833, 0.7501], ["O", "4b", 0.0442, 0.3165, 0.2453], ["O", "4b", 0.2161, 0.1801, 0.6773], ["O", "4b", 0.2211, 0.3208, 0.1756], ["O", "4b", 0.3492, 0.3118, 0.5529], ["O", "4b", 0.3526, 0.1826, 0.0513], ["O", "4b", 0.4197, 0.1804, 0.8731], ["O", "4b", 0.424, 0.3144, 0.3724]], "relaxed_in": "r²SCAN", "before_relaxation": {"source": "a calculated one from the Alexandria database", "space_group": "Imma", "cell": {"a": 7.246, "b": 7.422, "c": 10.426}, "sites": [["Tl", "4e", 0, 0.25, 0.6124], ["Os", "4c", 0.25, 0.25, 0.25], ["Ta", "4a", 0, 0, 0], ["O", "4e", 0, 0.25, 0.2966], ["O", "4e", 0, 0.25, 0.9356], ["O", "16j", 0.2008, 0.0669, 0.123]]}}, "values": {"formation_energy_eV_per_atom": -1.841, "energy_above_hull_meV_per_atom": 37, "cohesive_energy_eV_per_atom": 5.75, "band_gap_eV": 0.2, "gap_is_direct": false, "least_direct_gap_eV": 0.27, "density_g_per_cm3": 8.12, "volume_Å3_per_atom": 15.26, "magnetic_order": "ferrimagnetic", "kind_of_order_is_decided_in_this_method": true, "net_moment_μB_per_formula_unit": 0.0, "formation_energy_with_spin_orbit_eV_per_atom": -1.822, "band_gap_with_spin_orbit_eV": 0.14, "dimensions_of_bonding": 3, "is_polar": true, "nearest_neighbours_Å": {"Os–O": 1.81, "Ta–O": 1.87, "Tl–O": 2.62}, "neighbours": {"Tl1 and Tl2": "6 O at 2.78 to 3.19 Å [more O from 3.55 Å]", "Tl3": "6 O (3 at 2.81 to 2.82 and 3 at 3.16 to 3.17 Å) [8 more O at 3.69 to 3.78 Å]", "Tl4": "5 O (1 at 2.62, 2 at 2.95 and 2 at 2.98 Å) [1 more O at 3.16 Å]", "Os1, Os2 and Os3": "6 O at 1.81 to 1.97 Å [OsO₆ octahedron, angles 84 to 96°]", "Os4": "6 O at 1.84 to 1.96 Å [OsO₆ octahedron]", "Ta1 and Ta2": "6 O at 1.87 to 2.17 Å [TaO₆ octahedron, uneven bonds, angles 81 to 98°]", "O1 and O5": "2 Os at 1.90 to 1.94 Å (137 to 140° apart) and 1 Tl at 2.62 to 2.78 Å", "O2 and O6": "2 Os at 1.84 to 1.89 Å (150 to 151° apart)", "O3 and O7": "2 Ta at 1.94 to 1.95 Å (143 to 150° apart) and 1 Tl at 3.02 to 3.17 Å", "O4": "2 Ta at 1.97 Å (135° apart) and 1 Tl at 2.81 Å", "O8": "2 Ta at 1.97 Å (131° apart) and 2 Tl at 2.78 and 3.18 Å", "O9, O10 and O14": "1 Os at 1.81 to 1.86 Å, 1 Ta at 2.00 to 2.17 Å (Os–O–Ta 136 to 145°) and 1 Tl at 2.98 to 3.19 Å", "O11 and O12": "1 Ta at 1.87 to 1.88 Å and 1 Os at 1.97 Å (Ta–O–Os 142 to 143°)", "O13": "1 Ta at 1.92 Å, 1 Os at 1.93 Å (Ta–O–Os 143°) and 1 Tl at 3.16 Å", "O15 and O16": "1 Os at 1.91 to 1.96 Å, 1 Ta at 1.95 to 2.03 Å (Os–O–Ta 133 to 135°) and 2 Tl at 2.82 to 2.95 Å"}, "shortest_distances_of_other_pairs_Å": {"Tl–Os": 3.58, "Ta–Ta": 3.58, "Os–Os": 3.58, "Os–Ta": 3.6, "Tl–Ta": 3.8}, "lowest_mixture_of_other_formulas": [{"formula": "TlOs2O6", "space_group": "R-3m", "share_of_atoms": 0.457, "formation_energy_eV_per_atom": -1.128, "structure_is_by_analogy": true}, {"formula": "Tl3Ta3O10", "space_group": "I4_1/amd", "share_of_atoms": 0.254, "formation_energy_eV_per_atom": -2.372, "structure_is_by_analogy": true}, {"formula": "TlTa5O13", "space_group": "Pbcm", "share_of_atoms": 0.241, "formation_energy_eV_per_atom": -2.946, "structure_is_by_analogy": true}, {"formula": "OsO4", "space_group": "C2/c", "share_of_atoms": 0.048, "formation_energy_eV_per_atom": -1.023, "structure_is_from": "the Materials Project"}], "energy_above_that_mixture_meV_per_atom": 37}, "notes_on_the_results": {"notes": ["DFT reaches this structure both by itself and after a learned potential has taken the relaxation's first steps. No distortion of lower symmetry was looked for, except any that an order of spins or orbitals brings, so the crystal may be unstable against one.", "The crystal's relaxation began in space group Imma with 18 atoms in the primitive cell, and didn't keep that symmetry.", "Through its 5 to 6 O, each Tl shares faces with 0 to 1 Os and 0 to 2 Ta, edges with 0 to 2 Os and 0 to 4 Ta, and corners with 2 to 3 Tl (Tl–O–Tl 100 to 104°) and 0 to 3 Os. Through their 6 O, Os1 and Os3 each share corners with 3 Tl, 2 Os (Os–O–Os 137 to 151°) and 4 Ta. Through their 6 O, Os2 and Os4 each share a face with 1 Tl, edges with 2 Tl, and corners with 2 Os (Os–O–Os 137 to 151°) and 4 Ta. Through its 6 O, Ta1 shares edges with 3 Tl, and corners with 4 Os and 2 Ta (Ta–O–Ta 135 to 143°). Through its 6 O, Ta2 shares a face with 1 Tl, edges with 2 Tl, and corners with 4 Os and 2 Ta (Ta–O–Ta 131 to 150°).", "Against the structure on which the magnetic orders were first compared, the lowest one's relaxation strains the crystal by up to 1.3% and shifts atoms by up to 0.87 Å.", "The band gap runs from the top of the valence bands at the zone-boundary point k = (0.5, 0.5, −0.5) in the spin of the positive moments to the bottom of the conduction bands at a point near k = (0.51, 0, −0.38) in the other. The least direct gap within one spin lies at a point near k = (0.59, 0, −0.39). Here k is in the reciprocal axes of the conventional cell.", "Spin–orbit coupling changes the gap by at most a third, and on average narrows the direct gaps by under a third of the least one, so the bands are taken not to be inverted by it. Its band edges weren't searched for again with spin–orbit coupling, so its gap with that may be too wide.", "Without a U, the gap in r²SCAN of a compound with moments on an open d shell can be several times too narrow."]}, "run_times": {"relaxation_and_ground_state": ["The learned potential PET-MAD, first guess at the structure, which DFT may not use (18 atoms): 12 s on 4 vCPUs (Intel Xeon).", "Our DFT code, r²SCAN single point, 3 runs (18 atoms): from 17 s (5×5×5 k-mesh, light settings) to 26 s (45 k-points, spin-polarised) on 4 vCPUs (Intel Xeon), summing to 68 s.", "Our DFT code, r²SCAN single point, 15 runs (spin-polarised, light settings): from 4 s (18 atoms, 5×5×5 k-mesh) to 78 s (72 atoms, 32 k-points) on 16 vCPUs, summing to 6.6 min.", "Our DFT code, r²SCAN relaxation, 14 runs (spin-polarised): from 17 s (18 atoms, 144 k-points, 11 steps) to 5.1 min (36 atoms, 72 k-points, 7 steps) on 16 vCPUs, summing to 30 min.", "Our DFT code, r²SCAN single point, 2 runs (36 atoms, spin-polarised): 6.6 min (18 k-points) and 16 min (64 k-points, light settings) on 16 vCPUs (Intel Xeon).", "Our DFT code, r²SCAN single point with band energies, 4 runs (36 atoms, spin-polarised): from 19 s (24 k-points, bands at 16 k-points) to 5.6 min (192 k-points, bands at 92 k-points) on 16 vCPUs, summing to 14 min.", "Our DFT code, r²SCAN+SOC single point with band energies (36 atoms, 24 k-points, bands at 16 k-points): 1.9 min on 16 vCPUs (Intel Xeon).", "Together these used 20 vCPU-hours."]}}